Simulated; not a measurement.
{"material": "amorphous SiO₂/largely crystalline HfO₂ with an oxide layer of 50% Ce and 50% Ga", "family": "dipole layers between amorphous silica and largely crystalline hafnia", "design": {"dopant": "Ce", "codopant": "Ga", "share": 50}, "added_cations_1e14_per_cm2": {"Ce": 3.63, "Ga": 3.63}, "method": "Learned potentials made this structure. NEP89 quenched the two films, and PET-MAD relaxed them, and then, with every mass set to 25 u, melted the middle of the stack at 5000 K, held it at 3200 K for 4.5 ps, cooled it to 1400 K in 9 ps and then to 100 K, and relaxed it. r²SCAN at 500 eV (PAW, Γ point, dipole correction) then relaxed it for up to 12 steps, towards 0.12 eV/Å. Atoms tagged 0 stayed where the potentials put them, and those tagged 2 moved as one body. The undoped stacks' and crystalline oxides' values were calculated beforehand in the DFT code, with the same PAW files. A threshold shift is the vacuum step of a blank, which is the same stack with a layer of HfO₂, less this stack's.", "check_against_measurements": "This method missed its check: for six elements, differences between mean shifts were 0.32 V off, where 0.25 was allowed and predicting no change gives 0.44. That supports a large change's direction, and not its size. The other quantities are unchecked. No measured shift was compared for Ce. No measured shift was compared for Ga.", "limits": "There is no silicon channel, gate metal or fixed charge, and the layer was put at the interface by hand. The potentials have no explicit long-range electrostatics. PET-MAD's energies favour large dipoles more than r²SCAN's do, so it probably exaggerates differences between layers. The slab's free faces can set its gap. The melt's height is fixed by an assumed volume for each oxide, which the added thickness mostly repeats.", "note": "This is one small glass. Its step scatters from glass to glass by 0.6 to 1.2 V, depending on the layer, so only the mean of many is a prediction. A state's shares are as the DFT code divides it among the atoms, and another division would give other shares.", "zero_of_the_shifts": "The blank only adds HfO₂ to HfO₂, which should shift nothing, yet its vacuum step lies 0.26 ± 0.05 V from that of the stack with no layer, for an unknown cause. So the zero of these shifts is unsure by about that much, and those from the blank were mostly more negative than the measured ones. This layer's mean shift is negative from the blank and positive from the stack with no layer, so the calculation doesn't show which way it moves a threshold.", "threshold_shift_of_all_cells_V": {"mean": -0.253, "standard_error": 0.059, "cells": 126, "mean_from_the_stack_with_no_layer": 0.024}, "r2SCAN": {"vacuum_step_hafnia_less_silica_eV": 0.273, "slab_gap_eV": 0.22, "highest_filled_state_shares": {"O": 0.96, "Si": 0.0, "Hf": 0.04, "Ga": 0.0, "Ce": 0.0}, "lowest_empty_state_shares": {"O": 0.04, "Si": 0.0, "Hf": 0.0, "Ga": 0.0, "Ce": 0.96}, "threshold_shift_V": -1.271, "largest_force_left_eV_per_angstrom": 0.18, "dopants": {"Ce": {"effective_coordination_number": 4.07, "oxygen_bond_angstrom": 2.165, "share_of_its_oxygens_on_Si": 0.47, "share_of_its_oxygens_on_Hf": 0.41}, "Ga": {"effective_coordination_number": 4.17, "oxygen_bond_angstrom": 1.877, "share_of_its_oxygens_on_Si": 0.12, "share_of_its_oxygens_on_Hf": 0.81}}, "Si_O_Si_bridges": 45, "oxygens_on_one_Si": 7, "O_O_bonds": 0}, "structure_from_the_learned_potentials": {"cell_angstrom": [10.5, 10.5, 29.0], "elements": "O O Si Si Si Si O Si O O O Si O O O O O O O O Si Si Si Si O O O O O O O Si O O O O O O Si O Si O O O Si Si Si Si O O Si Si Si O O O Si O O O O O O Si Si Si O O O O O O Hf O O O Hf O Hf O O Hf Hf O Hf O O O O Hf O Hf Hf O O O O O O O O O O O O O O O O Hf O O Hf Hf O Hf O O O O Hf Hf Hf O Hf Hf Hf Hf O O O O O O Hf O O O O Hf Hf O O Hf O O Ga O O Ga O O O O Ce O Ce O O Ce Ce O O Ga Ga O", "tags": "0100001111100111010100100100001000100110110110111110111110110001001100001121112222212221222111221122212121111112122221121212122112112221121121211111111111111111111111", "positions_angstrom": [[1.488, 1.186, 6.871], [3.538, 1.171, 10.113], [5.208, 3.607, 6.215], [2.001, 6.512, 8.436], [0.108, 1.765, 7.566], [2.524, 10.424, 6.645], [0.62, 5.013, 11.233], [7.935, 1.297, 11.823], [3.311, 1.728, 12.64], [3.306, 3.017, 15.041], [6.859, 2.485, 12.13], [10.142, 4.735, 7.866], [2.964, 9.984, 8.164], [9.723, 9.996, 10.138], [4.852, 9.438, 9.937], [0.166, 1.15, 14.691], [0.076, 7.246, 5.072], [6.652, 6.04, 11.104], [6.92, 10.474, 6.084], [5.732, 9.908, 12.487], [5.449, 0.636, 6.418], [6.545, 5.991, 6.357], [4.826, 5.852, 11.394], [3.738, 6.014, 6.08], [5.057, 3.62, 7.832], [6.593, 3.787, 9.877], [7.717, 6.801, 5.601], [5.443, 2.107, 5.738], [2.614, 6.814, 5.248], [1.752, 9.341, 5.714], [2.106, 6.933, 10.004], [5.653, 4.68, 8.895], [9.348, 0.839, 7.057], [1.266, 7.563, 7.44], [7.524, 8.467, 10.636], [9.539, 5.99, 7.045], [3.376, 6.123, 7.665], [1.361, 7.027, 12.683], [9.551, 5.127, 10.79], [9.103, 8.836, 6.187], [4.715, 9.112, 11.522], [0.27, 1.738, 9.156], [10.342, 3.314, 7.085], [7.383, 0.5, 10.517], [6.914, 4.056, 11.445], [9.23, 7.217, 6.001], [2.819, 0.704, 11.529], [9.075, 1.026, 14.566], [4.565, 5.395, 9.854], [9.275, 4.675, 9.26], [10.422, 0.922, 10.504], [4.172, 0.146, 9.043], [1.824, 6.139, 11.418], [8.516, 4.281, 11.706], [9.171, 6.645, 11.334], [7.27, 7.63, 13.143], [7.656, 7.22, 11.615], [7.96, 9.428, 8.281], [1.23, 0.703, 11.371], [4.704, 7.481, 11.831], [6.523, 4.466, 5.789], [3.907, 4.44, 5.652], [3.986, 0.092, 5.898], [8.134, 9.717, 9.854], [1.427, 7.761, 5.823], [8.323, 10.082, 6.855], [5.492, 4.512, 12.271], [8.518, 10.43, 15.645], [5.176, 6.732, 5.89], [1.083, 5.178, 8.476], [6.45, 5.825, 8.008], [5.37, 0.556, 8.037], [9.871, 4.304, 18.268], [3.246, 5.53, 11.993], [7.543, 4.213, 22.106], [2.722, 5.507, 20.18], [7.789, 3.912, 15.834], [7.841, 5.208, 14.277], [7.544, 7.994, 23.485], [0.548, 6.747, 21.903], [4.044, 4.219, 22.115], [5.794, 5.33, 22.389], [4.042, 7.997, 23.491], [10.045, 7.557, 14.987], [5.794, 0.085, 22.397], [0.544, 4.218, 22.115], [9.293, 1.448, 23.878], [6.162, 2.445, 18.59], [2.293, 1.453, 23.885], [4.043, 2.749, 23.509], [5.794, 1.45, 23.875], [0.495, 7.314, 16.786], [7.76, 7.007, 17.684], [2.07, 0.347, 19.939], [2.294, 9.145, 23.922], [2.294, 3.897, 23.928], [3.802, 6.102, 17.851], [8.567, 3.077, 19.789], [9.29, 3.893, 23.927], [0.546, 9.472, 22.105], [4.036, 1.5, 21.922], [5.917, 0.117, 20.304], [2.292, 6.703, 23.868], [4.709, 10.495, 17.706], [7.542, 1.495, 21.92], [6.962, 7.714, 15.934], [8.489, 5.616, 19.108], [9.345, 8.285, 17.64], [0.549, 3.947, 14.325], [4.702, 1.877, 16.921], [2.706, 1.273, 16.917], [4.032, 6.748, 21.905], [7.502, 1.232, 19.752], [0.546, 7.995, 23.49], [5.796, 9.141, 23.917], [2.294, 0.091, 22.403], [7.544, 9.468, 22.099], [9.192, 5.55, 16.584], [7.498, 10.35, 18.252], [4.042, 9.472, 22.105], [4.271, 6.799, 19.718], [0.543, 2.748, 23.51], [2.692, 10.091, 18.157], [9.295, 6.698, 23.857], [0.43, 1.431, 19.773], [9.294, 5.329, 22.389], [2.293, 5.335, 22.394], [6.954, 4.222, 19.219], [0.795, 5.941, 18.228], [5.797, 3.895, 23.928], [5.667, 5.312, 20.22], [3.826, 8.696, 19.259], [5.792, 6.701, 23.856], [0.545, 1.5, 21.922], [7.544, 2.746, 23.506], [4.498, 8.657, 14.679], [1.76, 6.306, 15.436], [9.292, 9.138, 23.915], [6.596, 5.187, 17.383], [1.424, 2.511, 15.525], [9.295, 0.085, 22.398], [0.092, 0.596, 17.951], [7.542, 6.742, 21.901], [2.332, 4.619, 18.455], [5.806, 3.408, 15.787], [8.274, 0.411, 13.183], [9.128, 10.143, 17.404], [9.402, 1.826, 11.372], [9.285, 0.389, 20.292], [6.642, 6.534, 14.556], [4.92, 5.849, 14.94], [8.343, 2.453, 14.649], [1.772, 8.76, 17.054], [0.891, 3.373, 19.427], [3.136, 7.227, 14.182], [8.726, 3.034, 17.3], [10.232, 5.77, 14.09], [5.372, 0.988, 15.127], [3.213, 9.658, 11.908], [4.832, 2.688, 13.716], [6.381, 9.641, 14.549], [3.916, 3.642, 17.615], [1.015, 3.707, 16.994], [4.838, 5.027, 16.651], [5.707, 9.469, 18.89], [6.241, 7.696, 18.844]]}, "structure_after_r2SCAN": {"cell_angstrom": [10.5, 10.5, 29.0], "elements": "O O Si Si Si Si O Si O O O Si O O O O O O O O Si Si Si Si O O O O O O O Si O O O O O O Si O Si O O O Si Si Si Si O O Si Si Si O O O Si O O O O O O Si Si Si O O O O O O Hf O O O Hf O Hf O O Hf Hf O Hf O O O O Hf O Hf Hf O O O O O O O O O O O O O O O O Hf O O Hf Hf O Hf O O O O Hf Hf Hf O Hf Hf Hf Hf O O O O O O Hf O O O O Hf Hf O O Hf O O Ga O O Ga O O O O Ce O Ce O O Ce Ce O O Ga Ga O", "tags": "0100001111100111010100100100001000100110110110111110111110110001001100001121112222212221222111221122212121111112122221121212122112112221121121211111111111111111111111", "positions_angstrom": [[1.488, 1.186, 6.871], [3.524, 1.189, 10.085], [5.208, 3.607, 6.215], [2.001, 6.512, 8.436], [0.108, 1.765, 7.566], [2.524, 10.424, 6.645], [0.589, 5.075, 11.246], [7.883, 1.334, 11.783], [3.307, 1.755, 12.598], [3.253, 2.968, 15.004], [6.824, 2.534, 12.091], [10.142, 4.735, 7.866], [2.964, 9.984, 8.164], [9.689, 10.007, 10.161], [4.836, 9.438, 9.94], [0.04, 1.201, 14.643], [0.076, 7.246, 5.072], [6.659, 6.006, 11.13], [6.92, 10.474, 6.084], [5.679, 9.872, 12.493], [5.449, 0.636, 6.418], [6.545, 5.991, 6.357], [4.738, 5.839, 11.398], [3.738, 6.014, 6.08], [5.057, 3.62, 7.832], [6.603, 3.804, 9.875], [7.717, 6.801, 5.601], [5.443, 2.107, 5.738], [2.614, 6.814, 5.248], [1.752, 9.341, 5.714], [2.081, 6.952, 10.006], [5.653, 4.68, 8.895], [9.348, 0.839, 7.057], [1.266, 7.563, 7.44], [7.494, 8.46, 10.62], [9.539, 5.99, 7.045], [3.376, 6.123, 7.665], [1.406, 7.041, 12.742], [9.535, 5.158, 10.783], [9.103, 8.836, 6.187], [4.656, 9.086, 11.52], [0.254, 1.738, 9.153], [10.342, 3.314, 7.085], [7.335, 0.509, 10.493], [6.902, 4.138, 11.444], [9.23, 7.217, 6.001], [2.797, 0.726, 11.495], [8.951, 1.084, 14.529], [4.571, 5.408, 9.838], [9.266, 4.702, 9.257], [10.392, 0.937, 10.506], [4.172, 0.146, 9.043], [1.824, 6.174, 11.447], [8.521, 4.3, 11.711], [9.144, 6.668, 11.366], [7.202, 7.64, 13.137], [7.616, 7.231, 11.621], [7.96, 9.428, 8.281], [1.205, 0.741, 11.369], [4.666, 7.463, 11.787], [6.523, 4.466, 5.789], [3.907, 4.44, 5.652], [3.986, 0.092, 5.898], [8.105, 9.723, 9.856], [1.427, 7.761, 5.823], [8.323, 10.082, 6.855], [5.446, 4.524, 12.268], [8.412, 10.458, 15.588], [5.176, 6.732, 5.89], [1.083, 5.178, 8.476], [6.45, 5.825, 8.008], [5.37, 0.556, 8.037], [9.653, 4.325, 18.243], [3.196, 5.443, 11.918], [7.272, 4.322, 21.977], [2.452, 5.571, 20.051], [7.653, 3.945, 15.842], [7.67, 5.182, 14.226], [7.273, 8.103, 23.356], [0.278, 6.857, 21.774], [3.773, 4.328, 21.986], [5.523, 5.439, 22.26], [3.771, 8.106, 23.362], [9.908, 7.532, 14.866], [5.523, 0.195, 22.269], [0.273, 4.327, 21.986], [9.022, 1.558, 23.749], [5.968, 2.564, 18.523], [2.022, 1.562, 23.756], [3.772, 2.858, 23.38], [5.523, 1.56, 23.746], [0.203, 7.291, 16.719], [7.496, 7.077, 17.711], [1.87, 0.418, 19.843], [2.023, 9.255, 23.793], [2.022, 4.007, 23.799], [3.57, 6.157, 17.717], [8.395, 3.146, 19.698], [9.019, 4.003, 23.798], [0.275, 9.581, 21.976], [3.765, 1.609, 21.793], [5.663, 0.19, 20.162], [2.021, 6.812, 23.74], [4.376, 10.559, 17.615], [7.271, 1.605, 21.791], [6.823, 7.734, 15.876], [8.265, 5.681, 19.077], [9.129, 8.298, 17.596], [0.507, 3.957, 14.113], [4.466, 1.915, 16.826], [2.455, 1.311, 16.775], [3.761, 6.857, 21.776], [7.259, 1.275, 19.604], [0.274, 8.105, 23.361], [5.525, 9.25, 23.788], [2.023, 0.2, 22.274], [7.273, 9.577, 21.97], [8.985, 5.562, 16.554], [7.31, 10.466, 18.086], [3.771, 9.582, 21.976], [3.961, 6.864, 19.634], [0.272, 2.858, 23.381], [2.294, 10.14, 17.983], [9.024, 6.808, 23.728], [0.224, 1.466, 19.706], [9.023, 5.438, 22.26], [2.022, 5.445, 22.265], [6.74, 4.299, 19.267], [0.556, 5.968, 18.175], [5.526, 4.004, 23.799], [5.39, 5.437, 20.107], [3.453, 8.741, 19.112], [5.521, 6.81, 23.727], [0.274, 1.61, 21.794], [7.272, 2.856, 23.377], [4.373, 8.775, 14.707], [1.532, 6.18, 15.464], [9.021, 9.248, 23.786], [6.415, 5.226, 17.377], [1.298, 2.591, 15.411], [9.024, 0.194, 22.269], [0.09, 0.39, 17.893], [7.271, 6.851, 21.772], [2.109, 4.66, 18.331], [5.66, 3.469, 15.738], [8.183, 0.448, 13.145], [8.971, 10.17, 17.381], [9.356, 1.85, 11.345], [9.048, 0.459, 20.138], [6.501, 6.532, 14.509], [4.741, 5.973, 14.936], [8.194, 2.498, 14.604], [1.657, 8.656, 16.733], [0.714, 3.38, 19.298], [2.884, 7.427, 14.598], [8.645, 2.978, 17.212], [10.102, 5.755, 13.93], [5.322, 1.019, 15.098], [3.17, 9.681, 11.874], [4.822, 2.707, 13.684], [6.335, 9.649, 14.552], [3.711, 3.676, 17.53], [0.816, 3.755, 16.867], [4.673, 5.056, 16.612], [5.265, 9.526, 18.841], [5.95, 7.816, 18.748]]}, "run_times": ["melt and quench of 2 cells with the learned potential PET-MAD, 64 runs (166 atoms): 2,570 to 5,156 s each on 4 vCPUs (AMD EPYC, Intel Xeon).", "r²SCAN relaxation, 128 runs (166 atoms): 388 to 4,850 s each on 16 vCPUs (AMD EPYC, Intel Xeon).", "HSE06 single point, 4 runs (166 atoms): 879 to 1,239 s each on 16 vCPUs (AMD EPYC, Intel Xeon)."]}